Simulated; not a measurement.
{"formula": "YNi4In", "space_group": "Cmmm", "property": "electric field gradients and quadrupole couplings", "method": {"name": "r²SCAN", "program": "our DFT code", "known_error": "In our tests on 74 crystals, 83 quadrupole couplings of various elements lay typically 10% from the measured ones, and within 25% four times in five, though small ones can be far off."}, "notes": ["The gradients are for atoms at rest. Vzz is the tensor's principal value of largest size. A coupling is the size of eQVzz/h, for the isotope's tabulated quadrupole moment Q (Stone, IAEA, INDC(NDS)-0833, 2021). A site's number counts its element's sites in the structure's order.", "Spin–orbit coupling is left out, which can move the gradients at and beside In. In our tests it moved some heavy elements' by next to nothing, and Bi's in Bi₂Se₃ by over half."], "caution": "Some of these results are doubtful; see the notes after them.", "values": {"sites": {"Y": {"Vzz_1e21_V_per_m2": 7.12, "asymmetry": 0.77}, "Ni1": {"Vzz_1e21_V_per_m2": -1.5, "asymmetry": 0.59, "isotope": "61Ni", "quadrupole_coupling_size_MHz": 5.88, "highest_NQR_line_MHz": 3.11}, "Ni2": {"Vzz_1e21_V_per_m2": -2.08, "asymmetry": 0.77, "isotope": "61Ni", "quadrupole_coupling_size_MHz": 8.16, "highest_NQR_line_MHz": 4.47}, "In": {"Vzz_1e21_V_per_m2": -13.2, "asymmetry": 0.39, "Vzz_axis": "along b", "isotope": "115In", "quadrupole_coupling_size_MHz": 247, "highest_NQR_line_MHz": 40.6}}}, "structure": {"cell": {"a": 4.957, "b": 8.932, "c": 4.066}, "sites": [["Y", "2a", 0, 0, 0], ["Ni", "4f", 0.25, 0.25, 0.5], ["Ni", "4i", 0, 0.3105, 0], ["In", "2c", 0.5, 0, 0.5]], "relaxed_in": "r²SCAN", "starting_structure": "a guess, made by putting other elements into a known structure and scaling its cell"}, "ground_state": {"method": "r²SCAN", "program": "our DFT code", "energy_above_hull_meV_per_atom": 54, "magnetic_order": "none"}, "notes_on_the_results": {"notes": ["By Löwdin's projections, In's p orbital along the axis of Vzz holds 0.97 electrons, and the two across it 0.86 each on average. These counts move charge from anions to cations, so they compare only between sites with like neighbours, and to about 0.03 electron. In our tests an imbalance of under 0.2 electron followed the gradient poorly.", "The gradient at Ni1 and Ni2 is less sure than the known error says. In our repeats of gradients over 0.3 × 10²¹ V/m² that passed our other checks, our DFT code's and VASP's sizes differed by over a quarter at 17 of 48 sites of Ni and 12 of 44 of Ir, against 4% of all others.", "At Y, Ni1 and Ni2, a coarser mesh of k-points may change the gradient by up to a quarter, or by 0.04 × 10²¹ V/m² where it is small.", "The remaining notes are on the crystal's structure and ground state.", "The crystal lies 54 meV per atom above another structure of this formula, one built by analogy with a form of HoNi₄In, in space group F-43m."]}, "run_times": {"this_property": ["Our DFT code, r²SCAN single point with electric field gradients (6 atoms, 4,320 k-points): 25 s on 16 vCPUs (Intel Xeon).", "Our DFT code, r²SCAN single point with electric field gradients (6 atoms, 2,048 k-points): 1.8 min on 4 vCPUs (Intel Xeon).", "Our DFT code, r²SCAN single point (6 atoms, 960 k-points): 40 s on 4 vCPUs (Intel Xeon).", "Together these used 17 vCPU-minutes."]}}